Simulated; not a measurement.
{"formula": "C16H16N2S2", "space_group": "P-1", "property": "refractive index and optical absorption", "method": {"name": "r²SCAN+rVV10 by independent particles, moved to HSE06's gap, without excitons, local fields, phonons or spin–orbit coupling", "program": "dft", "known_error": "In our tests on three crystals of molecules or rare-gas atoms the refractive index was 6 to 9% too high, partly because their relaxed cells are denser than the measured ones."}, "notes": ["Local fields, which are strong in a molecule or a molecular ion, would lower the index most along its bonds, and can halve the birefringence.", "The onsets rest on HSE06's gap, which is too narrow in such crystals, and leave out excitons, which lower a real edge and so take back much of that error, or reverse it. In our two tests, that gap lay 0.3 and 0.4 eV above the measured edge of absorption.", "The remaining notes are on the crystal's structure and ground state.", "In a crystal of molecules, the gap in r²SCAN+rVV10 was typically 35 to 45% narrower than by G₀W₀ in our tests."], "values": {"refractive_index_at_long_wavelengths": 1.83, "electronic_permittivity": 3.36, "refractive_index_at_589_nm": 1.9, "refractive_index_at_589_nm_by_polarisation": {"at 49° from b": 1.65, "at 31° from c": 1.99, "nearly perpendicular to the bc plane": 2.03}, "birefringence_at_long_wavelengths": 0.323, "birefringence_at_589_nm": 0.373, "abbe_number": 17, "onset_of_direct_absorption_at_1_per_μm_eV": 3.72, "onset_above_band_gap_eV": 0.04, "onset_of_direct_absorption_at_10_per_μm_eV": 4.0, "direct_absorption_at_589_nm_per_μm": 0, "efficiency_of_an_ideal_solar_cell_0.5_μm_thick_by_direct_absorption_percent": 0.5}, "structure": {"cell": {"a": 8.583, "b": 9.204, "c": 10.257, "alpha": 106.85, "beta": 98.86, "gamma": 102.45}, "sites": [["C", "2i", 0.0219, 0.2835, 0.3524], ["C", "2i", 0.0553, 0.7052, 0.1662], ["C", "2i", 0.0996, 0.254, 0.8683], ["C", "2i", 0.1012, 0.1306, 0.9214], ["C", "2i", 0.15, 0.8001, 0.6586], ["C", "2i", 0.1855, 0.9254, 0.607], ["C", "2i", 0.201, 0.4386, 0.2451], ["C", "2i", 0.2175, 0.6109, 0.3277], ["C", "2i", 0.2469, 0.3426, 0.8551], ["C", "2i", 0.2475, 0.0976, 0.9626], ["C", "2i", 0.2792, 0.7498, 0.7151], ["C", "2i", 0.3462, 0.9986, 0.6118], ["C", "2i", 0.3932, 0.3098, 0.8969], ["C", "2i", 0.3938, 0.188, 0.9512], ["C", "2i", 0.4399, 0.8211, 0.7166], ["C", "2i", 0.4739, 0.9457, 0.6653], ["H", "2i", -0.0034, 0.6759, 0.3429], ["H", "2i", -0.0142, 0.0613, 0.9284], ["H", "2i", 0.0438, 0.6977, 0.8406], ["H", "2i", 0.086, 0.966, 0.5652], ["H", "2i", 0.2014, 0.4248, 0.136], ["H", "2i", 0.2252, 0.625, 0.4378], ["H", "2i", 0.2473, 0.4403, 0.8164], ["H", "2i", 0.2476, 0.0004, 1.0024], ["H", "2i", 0.2532, 0.6503, 0.7523], ["H", "2i", 0.3046, 0.4047, 0.2918], ["H", "2i", 0.3297, 0.6852, 0.3175], ["H", "2i", 0.3713, 0.098, 0.5743], ["H", "2i", 0.4003, -0.0024, 0.3314], ["H", "2i", 0.4613, 0.2212, 0.2426], ["H", "2i", 0.5078, 0.379, 0.8878], ["H", "2i", 0.5083, 0.1619, 0.9824], ["N", "2i", 0.0489, 0.3341, 0.2467], ["N", "2i", 0.0785, 0.6636, 0.2799], ["S", "2i", 0.1701, 0.3158, 0.4938], ["S", "2i", 0.1903, 0.7086, 0.0638]], "relaxed_in": "r²SCAN+rVV10", "starting_structure": "a measured one from the Crystallography Open Database"}, "ground_state": {"method": "r²SCAN+rVV10", "program": "dft", "energy_above_hull_meV_per_atom": 161, "magnetic_order": "none"}, "notes_on_the_results": {"notes": ["Every transition is moved up by 0.85 eV, which makes the least direct gap 3.69 eV, as in HSE06. That is also its band gap, to within 0.02 eV.", "The transition across r²SCAN+rVV10's least direct gap, at Γ, is weak: its Kane energy 2|p|²/m is 0.06 eV, as a mean over polarisations. The first transition at that point whose mean Kane energy is 1 eV or more lies 1.43 eV higher.", "Some polarisation reaches 1 per μm at 3.69 eV, and at 3.87 eV all of them do, a spread of 0.17 eV. The first polarisation lies nearly perpendicular to the bc plane and the last at 46° from c, 81° apart.", "Up to 11 eV, the mean ε₂, smoothed by 0.1 eV, has peaks of 3.4 at 4.4 eV, 4.3 at 5.1 eV, 3.9 at 6.3 eV and 1.6 at 8.1 eV.", "The remaining notes are on the crystal's structure and ground state.", "Its volume ends 6% smaller than in the measured structure from which it began. The calculation leaves out thermal and zero-point expansion."]}, "run_times": {"this_property": ["HSE06 single point with band energies (72 atoms, 12 k-points, bands at 7 k-points): 51 s on 32 vCPUs (Intel Xeon).", "r²SCAN+rVV10 single point with independent-particle optics (72 atoms, 36 k-points, 278 bands, k·p interpolation between the k-points): 2.0 min on 16 vCPUs (Intel Xeon).", "r²SCAN+rVV10 single point with independent-particle optics (72 atoms, 36 k-points, 1 k-point for the optics, 102 empty bands): 43 s on 16 vCPUs (Intel Xeon).", "Together these used 71 vCPU-minutes."]}}